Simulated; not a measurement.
{"formula": "InSb", "space_group": "P6_3mc", "property": "point defect", "of": {"defect": "interstitial In"}, "method": {"name": "DD-RSH-CAM supercell at one k-point, with the atoms held where r²SCAN+rVV10 left them after a search in PBEsol, and corrected for its size", "program": "VASP 6.6.1, with our DFT code for the band gap and the permittivities, and pydefect 0.10.1 for the correction", "known_error": "This sort of defect wasn't checked systematically, but donors' levels deeper than 0.1 eV were 0.4 eV from measured ones on average, and anion vacancies' 0.2 eV."}, "notes": ["Those differ slightly, which adds to the error of any difference between the runs, and can by itself fail a check.", "A shallow level's depth isn't the hybrid's own, since the model takes its mass and permittivity from the study in r²SCAN.", "The remaining notes are on the crystal's structure and ground state.", "A real form can lie above another if it is made at high pressure or temperature. DFT can also misrank two forms, as r²SCAN puts rutile above anatase, and hcp Co above bcc.", "With spin–orbit coupling a gap in r²SCAN+rVV10 is usually too narrow, so it needn't be nearer the real one than the gap without."], "caution": "Some of these results are doubtful; see the notes after them.", "structure": {"cell": {"a": 4.597, "c": 7.575}, "sites": [["In", "2b", "1/3", "2/3", 0], ["Sb", "2b", "1/3", "2/3", 0.3737]], "relaxed_in": "r²SCAN+rVV10", "starting_structure": "a calculated one from the Materials Project"}, "values": {"host_band_gap_eV": 0.45, "stable_charges": [1, 0], "further_charges_may_be_stable": true, "transition_levels": [{"charges": "+1/0", "above_valence_band_eV": 0.45, "below_conduction_band_eV": 0.0, "kind": "shallow donor"}]}, "ground_state": {"method": "r²SCAN+rVV10", "program": "our DFT code", "energy_above_hull_meV_per_atom": 9, "magnetic_order": "none"}, "notes_on_the_results": {"notes": ["Charges from +3 to +1 were calculated, in a supercell of 48 atoms whose images lie 11.9 Å apart. There, at one mean-value k-point, away from Γ, VASP relaxed ten defect structures with PBEsol, and then, with r²SCAN+rVV10, the best at each charge that the defect held. A relaxation stops, often at its first step in the second functional, once it is predicted to gain under 4 meV more in the first or 8 meV in the second, and that gain is counted. One that runs out of steps may have up to 50 meV left. The size correction (after Kumagai and Oba) uses a static permittivity of 14.0 to 15.3 by axis, from our DFT code's perturbation theory with r²SCAN. That functional gives this crystal a direct gap of only 0.14 eV, so the permittivity is a rough one, from a coarse k-mesh that avoids the points of high symmetry.", "VASP then ran DD-RSH-CAM on one of the defect's structures and on the perfect cell, with the atoms held. Those are the states that were stable in r²SCAN or might become so, and the hybrid hasn't tested any other charge. The valence-band top is the perfect cell's highest level, moved by r²SCAN's step from its k-point to the true top, and the gap of 0.5 eV is DD-RSH-CAM's by our DFT code. Spin–orbit coupling is left out, and may narrow that gap by up to a few tenths of an eV. DD-RSH-CAM's share of exact exchange falls from 100% at short range to 7% at long range, which is the inverse of the crystal's electronic permittivity, and is half way between at 0.4 Å.", "As the Fermi level rises through the gap, the defect's charge goes from +1 to 0. (+1/0) is shallow: no supercell had that charge, and a hydrogen-like model with a calculated band mass of 0.047 free-electron masses binds it by under 0.01 eV. No negative state was found to be stable in the gap.", "Counting from the valence-band top, the study from r²SCAN+rVV10's energies, in HSE06's gap of 0.4 eV, has (+1/0) shallow, under 0.01 eV from the conduction-band bottom by a hydrogen-like model.", "At a charge of +1, it has 6 Sb at 3.10 to 3.45 Å and 6 In at 3.16 to 3.69 Å.", "No run was made at a charge of 0, so a deeper state there isn't ruled out. No run was made at a negative charge, since the search stops where PBEsol shows no level of the defect's own for more electrons, so such a state isn't ruled out.", "With so narrow a gap in r²SCAN the bands are far from parabolic, so the band mass is rough, and so is a shallow level's depth. Only the nearest neighbours are listed, so longer bonds may be left out.", "The remaining notes are on the crystal's structure and ground state.", "The crystal lies 9 meV per atom above another structure of this formula, a measured one (COD 9008853) in space group F-43m.", "In r²SCAN+rVV10, a gap as narrow as this crystal's is often half the real one, or less."]}, "run_times": {"this_property": ["Our DFT code, r²SCAN DFPT permittivity and Born charges with their ground state (4 atoms, 320 k-points, 600-point k-mesh for the density and further k-points of its own for the field's response): 1.9 min on 4 vCPUs (AMD EPYC).", "Our DFT code, RPA@r²SCAN dielectric matrix at one q-point with its ground state (4 atoms, 4 k-points, 1,244 empty bands, 150 eV screening cutoff): 8 s on 16 vCPUs (AMD EPYC).", "Our DFT code, DD-RSH-CAM single point (4 atoms, 144 k-points): 28 s on 16 vCPUs (AMD EPYC).", "Our DFT code, DD-RSH-CAM's screened stand-in single point with band energies (4 atoms, 144 k-points, bands at 3 k-points): 52 s on 16 vCPUs (AMD EPYC).", "Our DFT code, r²SCAN single point, 2 runs (4 atoms): 12 s (75 k-points) and 14 s (320 k-points) on 4 vCPUs (Intel Xeon).", "Our DFT code, r²SCAN single point with band energies, 3 runs (4 atoms, 196 k-points): from 5 s (bands at 4 k-points) to 25 s (bands at 90 k-points) on 4 vCPUs, summing to 43 s.", "Our DFT code, HSE06 single point (4 atoms, 144 k-points): 15 s on 16 vCPUs (AMD EPYC).", "Our DFT code, HSE06 single point with band energies, 2 runs (4 atoms, 144 k-points, bands at 3 k-points): 29 to 39 s each on 16 vCPUs.", "Our DFT code, r²SCAN DFPT permittivity and Born charges with their ground state (4 atoms, 75 k-points): 98 s on 4 vCPUs (AMD EPYC).", "Our DFT code, r²SCAN DFPT Γ-point phonons with their ground state (4 atoms, 75 k-points): 3.7 min on 4 vCPUs (AMD EPYC).", "pydefect, finite-size charge corrections, 13 runs: 2 to 3 s each on 4 vCPUs (AMD EPYC), summing to 29 s.", "Its runs, timed or not, include those on the perfect crystal, and the semilocal search for the defect's structures."]}}